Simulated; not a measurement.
{"formula": "In3AlAs4", "space_group": "P-43m", "property": "pair of antisites", "of": {"defect": "Al and In on each other's sites", "charge": 0}, "method": {"name": "r²SCAN+rVV10 supercell, relaxed in a fixed cell", "program": "dft", "known_error": "It wasn't checked against measurement; in seven tests a larger cell changed it by up to 0.34 eV, and may change it by more where the two atoms aren't neighbours or leave their sites."}, "notes": ["Two nearby atoms of unlike elements, from among Al, As and In, were exchanged in a supercell of 64 atoms that repeats every 11.9 Å, and all atoms were relaxed in the fixed cell.", "Only the neutral defect was calculated, though in a crystal with a gap a charged one may cost less."], "caution": "Some of these results are doubtful; see the notes after them.", "structure": {"cell": {"a": 5.972}, "sites": [["In", "3c", 0, 0.5, 0.5], ["Al", "1a", 0, 0, 0], ["As", "4e", 0.2391, 0.2391, 0.2391]], "relaxed_in": "r²SCAN+rVV10", "starting_structure": "an ordered model of a disordered alloy, made by putting other elements into a structure from the Materials Project or the Crystallography Open Database and relaxing it with the learned potential PET-OMat"}, "values": {"energy_to_exchange_two_nearby_atoms_eV": -0.02}, "ground_state": {"method": "r²SCAN+rVV10", "program": "dft", "energy_above_hull_meV_per_atom": 8, "magnetic_order": "none"}, "notes_on_the_results": {"notes": ["The cheapest pair is Al–In (4.22 Å), whose exchange takes −0.02 eV. Since that is below zero, the crystal is lower with some atoms exchanged than in this order.", "The mean distance to the atoms that were nearest to each site goes from 2.47 to 2.63 Å with In on Al's site (4 As) and from 2.63 to 2.47 Å with Al on In's site (4 As).", "The crystal's gap in r²SCAN+rVV10 is 0.75 eV, and the swap leaves no level deep in it, and no free electrons or holes.", "A learned potential (PET-OMat) gave DFT its first guess, and found no other low minimum by pushing the atoms around this pair, leaving aside any in which it goes back. Further pairs were relaxed only with that potential, which puts As–In (2.63 Å) and Al–As (2.47 Å) higher, though it can misrank them.", "The remaining notes are on the crystal's structure and ground state.", "At its size, the gap in r²SCAN+rVV10 is typically 20 to 40% too narrow, by our tests, and can be under half the real one."]}, "run_times": {"this_property": ["The learned potential PET-OMat, relaxations of a supercell with an antisite pair (64 atoms, 3 defect positions): 33 s on 16 vCPUs (AMD EPYC).", "r²SCAN+rVV10 relaxation in a fixed cell, 2 runs (64 atoms, 2×2×2 k-mesh, 4 steps): 46 to 53 s each on 16 vCPUs (AMD EPYC).", "r²SCAN+rVV10 single point, 3 runs (64 atoms): from 63 s (2×2×2 k-mesh, spin-polarised) to 1.7 min (32 k-points) on 16 vCPUs (AMD EPYC), summing to 3.8 min.", "r²SCAN+rVV10 single point (8 atoms, 4×4×4 k-mesh): 9 s on 4 vCPUs (AMD EPYC).", "Together these used 97 vCPU-minutes.", "Its runs, timed or not, include those on the perfect crystal."]}}